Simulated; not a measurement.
{"formula": "RbUO3F", "space_group": "P2_1/m", "property": "orbital make-up of the electronic states", "method": {"name": "r²SCAN, with Löwdin's projections of the states", "program": "our DFT code", "known_error": "In our tests on 61 crystals, our DFT code and VASP agreed within 0.05 eV on a centre and 1 point on a share nine times in ten, but another choice of orbitals often changes a share by 10 to 60% of itself, and typically moves a centre by 0.1 eV, or by 0.3 for an early metal's d and 0.7 for a metal's p."}, "notes": ["Our DFT code projects the states on free atoms' orbitals, made orthogonal by Löwdin's method, and our own script averages over energy, so counts and shares are approximate.", "A shell's centre is the mean energy of the middle 80% of its filled states, over all its element's atoms, and its marks are the means around their 10% and 90% points. Its count includes its share of the bonds, so a formally empty shell has one too.", "What a shell has below the lowest energy that is counted, as in the 2s bands of N, O and F, is left out, so its count can be short.", "Energies are from the valence-band top, and states are counted down to −12 eV, or −17 for Rb 4p. A shell may have gaps between its marks, so its centre is a mean and needn't be a level. Weight in a distant band can pull a mark far out, and the centre too.", "In reality the 5f states of U are much changed by spin–orbit coupling and by correlation, which are left out, so their figures are only a rough guide.", "The shares of the highest filled and the lowest empty state are means over any states that are degenerate with them. Those within 0.3 eV can differ, since a flatter band nearby can outweigh that state.", "The rest of the states lies in shells that aren't named, such as most elements' outer s, or in no orbital, as between the atoms. Most metals' empty p shells aren't projected on, so their neighbours' counts and shares take in part of that weight.", "The d shell of U is wide enough to take in part of the neighbours' states, so its weight in the filled states can be too high.", "These states are calculated without spin–orbit coupling, which would split Rb 4p.", "The remaining notes are on the crystal's structure and ground state.", "Where empty 5f levels set the gap, that in r²SCAN can be far narrower than a hybrid functional's, and we haven't tested it against measurement.", "With spin–orbit coupling a gap in r²SCAN is usually too narrow, so it needn't be nearer the real one than the gap without."], "caution": "The crystal's structure or ground state is in some doubt; see the notes after the results.", "values": {"filled_shells": {"Rb 4p": {"electrons_per_atom": 6.0, "centre_eV": -8.77, "lower_mark_eV": -9.0, "upper_mark_eV": -8.5}, "U 6d": {"electrons_per_atom": 1.6, "centre_eV": -3.36, "lower_mark_eV": -4.5, "upper_mark_eV": -2.0}, "U 5f": {"electrons_per_atom": 2.5, "centre_eV": -1.81, "lower_mark_eV": -3.2, "upper_mark_eV": -0.5}, "O 2p": {"electrons_per_atom": 4.5, "centre_eV": -2.2, "lower_mark_eV": -3.7, "upper_mark_eV": -0.5}, "F 2p": {"electrons_per_atom": 5.5, "centre_eV": -3.28, "lower_mark_eV": -4.6, "upper_mark_eV": -1.8}}, "shares_within_0.3_eV_of_the_valence_band_top_percent": {"O 2p": 75, "U 5f": 15, "U 6d": 1, "F 2p": 1, "the rest": 8}, "shares_within_0.3_eV_of_the_conduction_band_bottom_percent": {"U 5f": 97, "O 2p": 2, "F 2p": 1, "the rest": 1}, "shares_of_the_highest_filled_state_percent": {"O 2p": 73, "U 5f": 17, "the rest": 9}, "shares_of_the_lowest_empty_state_percent": {"U 5f": 99, "F 2p": 1}}, "structure": {"cell": {"a": 7.26, "b": 4.142, "c": 8.306, "beta": 126.73}, "sites": [["Rb", "2e", 0.2418, 0.25, 0.2552], ["U", "2e", 0.2784, 0.25, 0.7746], ["O", "2e", 0.0854, 0.25, 0.8494], ["O", "2e", 0.4522, 0.25, 0.6799], ["O", "2e", 0.5694, 0.25, 0.106], ["F", "2e", 0.978, 0.25, 0.4121]], "relaxed_in": "r²SCAN", "starting_structure": "a calculated one, made by putting other elements into a structure from the Materials Project or the Crystallography Open Database and relaxing it with the learned potential PET-OMat"}, "ground_state": {"method": "r²SCAN", "program": "our DFT code", "energy_above_hull_meV_per_atom": 0, "magnetic_order": "none"}, "notes_on_the_results": {"notes": ["The highest energy at which Rb 4p holds most of the states is −8.56 eV, and the next band begins 3.70 eV above that.", "The remaining notes are on the crystal's structure and ground state.", "The crystal's relaxation moved far from the starting structure."]}, "run_times": {"this_property": ["Our DFT code, r²SCAN single point with density of states (12 atoms, 96 k-points, 1,008-point k-mesh for the density of states): 30 s on 16 vCPUs (AMD EPYC)."]}}